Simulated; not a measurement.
{"formula": "Sr2Al3Si", "space_group": "R-3m", "property": "plasma frequency and Fermi velocity", "method": {"name": "r²SCAN", "program": "The DFT code and BoltzTraP2 26.3.1", "known_error": "In our tests on 28 metals, its plasma frequencies missed the measured ones by 13% in the median and were mostly too high, most of all in the magnets Fe and FeSn, at 1.7 and 2.6 times the measured."}, "notes": ["BoltzTraP2 interpolated the bands from 189 irreducible k-points. The sums over the Fermi surface are at 300 K, without spin–orbit coupling. The plasma frequency is Drude's, unscreened. All electrons are taken to have one mean free path λ, which isn't calculated. Correlations that make electrons heavier are left out."], "structure": {"cell": {"a": 5.666, "c": 14.505}, "sites": [["Sr", "6c", 0, 0, 0.3735], ["Al", "9d", 0.5, 0, 0.5], ["Si", "3a", 0, 0, 0]], "relaxed_in": "r²SCAN", "starting_structure": "a guess, made by putting other elements into a known structure and scaling its cell"}, "values": {"plasma_frequency_eV": 4.41, "rms_fermi_velocity_1e5_m_per_s": 6.25, "resistivity_times_mean_free_path_1e-16_ohm_m2": 17.7, "lowest_plasma_frequency_eV": 4.03, "highest_plasma_frequency_eV": 4.59, "resistivity_times_mean_free_path_along_best_axis_1e-16_ohm_m2": 16.7, "resistivity_times_mean_free_path_along_worst_axis_1e-16_ohm_m2": 20.2}, "ground_state": {"method": "r²SCAN", "program": "dft", "energy_above_hull_meV_per_atom": 97, "magnetic_order": "none"}, "notes_on_the_results": {"notes": ["The plasma frequency is 4.59 eV in the ab plane and 4.03 along c, with a root mean square of 4.41. On their own k-mesh, these sums have 0.43 states per eV and atom at the Fermi level.", "The resistivity times λ is 16.7 × 10⁻¹⁶ Ω m² in the ab plane and 20.2 along c, with a harmonic mean of 17.7.", "The remaining notes are on the crystal's structure and ground state.", "Another structure of this formula, one from Alexandria in space group Pmm2, lies 83 meV per atom below the crystal."]}, "run_times": {"this_property": ["r²SCAN single point with band energies, 2 runs (6 atoms, 7×7×7 k-mesh): 8 s (bands at 65 k-points) and 9 s (bands at 189 k-points) on 4 vCPUs (AMD EPYC).", "r²SCAN single point with band energies (6 atoms, 7×7×7 k-mesh, bands at 320 k-points): 7 s on 16 vCPUs (AMD EPYC).", "BoltzTraP2, band interpolation and Boltzmann transport, 2 runs (6 atoms, 4 bands): 8 s (189 irreducible k-points) and 9 s (65 irreducible k-points) on 4 vCPUs (AMD EPYC).", "Together these used 4.1 vCPU-minutes."]}}